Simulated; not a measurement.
{"material": "amorphous Zr₀.₉Zn₀.₁O₁.₉ on GaN", "family": "amorphous insulators on GaN and silicon carbide", "design": {"channel": "GaN", "host": "Zr", "guest": "Zn", "share": 0.1, "nitrogen": 0}, "what": "one periodic stack of amorphous Zr₀.₉Zn₀.₁O₁.₉ and GaN(0001), with two interfaces", "formula": "Ga120Zn4Zr33H18N120O79", "method": "Quenched from the melt with the learned potential PET-MAD, and partly relaxed in r²SCAN with the channel's inner planes held. The barriers use this stack's line-up, HSE06 edges for the channel, and dielectric-dependent PBE0 edges for the vibrating glass. The channel is two mirrored halves, whose backs are capped with hydrogen and face each other across a gap.", "check_against_measurements": {"summary": "Barriers for holes were compared with 18 photoemission values from three groups, mostly of simple oxides on GaN. A change of insulator within one group's values was 0.63 eV off, against 1.03 eV for predicting no change, but among the metal oxides alone it was hardly better than predicting no change. Barriers for electrons failed the same check (1.6 eV off, no better than no change), and oxynitrides, the interface's own dipole and the other properties are unchecked.", "properties": {"barrier for holes": {"bar": "missed, with an error in a change of 0.63 eV, where 0.5 was allowed and predicting no change gives 1.03", "least_change_taken_as_resolved": "0.65 eV"}}, "failed": {"barrier for electrons": "an error in a change of 1.63 eV, against a bar of 0.50 and 1.60 for predicting no change"}}, "known_limit": "Against 12 measured cases on GaN and SiC, ten of this method's conduction edges were within about 0.8 eV, as often high as low. MgO's was about 3 eV too low, and that of an oxide of Al and Ti 1.5 eV too high. So a change in the barrier for electrons between insulators was no better than predicting none.", "caveats": ["By our own rule, a cell is partly crystallised if its cations' strongest Bragg peak is over half a perfect crystal's. Glassy ones have 0.15 to 0.4 of it, and some lie between.", "The hybrid's gaps of these glasses can miss those of real films by about 2 eV either way. Silica's is 9.9 eV against a measured 8.9 (Afanas'ev and Stesmans, 2000), and MgO's barriers on GaN are 2.3 eV for holes and 0.1 for electrons, against a measured 1.2 and 2.8 (Supardan and colleagues, 2019)."], "against_photoemission": "This very pair wasn't compared. In the check's ZrO₂ on GaN, the insulator's conduction edge over the channel's valence edge is 0.32 eV below one group's measured value, and the barrier for holes is 0.75 eV above one group's measured value. This design may miss by another amount.", "quench_ps": 13.8, "partly_crystallised": false, "strongest_bragg_peak_of_the_cations": 0.338, "barriers_ev": {"electrons": 1.294, "holes": 1.089}, "r2scan_gap_at_one_k_point_ev": 2.373, "largest_force_left_ev_angstrom": 0.075, "structure_from_learned_potential": {"lattice_angstrom": [[9.567, 5.524, 0.0], [-9.567, 5.524, 0.0], [0.0, 0.0, 44.553]], "sites_fractional": [["Ga", 0.996, 0.4949, 0.6312], ["Ga", 0.1686, 0.8286, 0.63], ["Ga", 0.9944, 0.9953, 0.6273], ["Ga", 0.1631, 0.3258, 0.6322], ["Ga", 0.3305, 0.6604, 0.6291], ["Ga", 0.3298, 0.1572, 0.6301], ["Ga", 0.4938, 0.4891, 0.6297], ["Ga", 0.66, 0.8203, 0.6257], ["Ga", 0.4971, 0.9952, 0.6311], ["Ga", 0.6623, 0.3275, 0.6301], ["Ga", 0.8298, 0.6574, 0.6286], ["Ga", 0.8283, 0.1595, 0.6304], ["N", 0.1634, 0.6606, 0.616], ["N", 0.331, 0.9938, 0.6152], ["N", 0.1642, 0.1615, 0.6158], ["N", 0.3277, 0.4925, 0.6156], ["N", 0.4953, 0.8286, 0.6151], ["N", 0.4945, 0.3244, 0.6153], ["N", 0.6622, 0.6534, 0.6142], ["N", 0.8265, 0.9931, 0.6142], ["N", 0.6634, 0.1611, 0.616], ["N", 0.8315, 0.4926, 0.6149], ["N", 0.9997, 0.8279, 0.6156], ["N", 0.9976, 0.328, 0.617], ["Ga", 0.1659, 0.6656, 0.5718], ["Ga", 0.3332, 0.9994, 0.5716], ["Ga", 0.1672, 0.1669, 0.5718], ["Ga", 0.3323, 0.4985, 0.5718], ["Ga", 0.4986, 0.8333, 0.5713], ["Ga", 0.4996, 0.3322, 0.5717], ["Ga", 0.6661, 0.6641, 0.5708], ["Ga", 0.8327, 0.0001, 0.5708], ["Ga", 0.6663, 0.166, 0.5721], ["Ga", 0.8334, 0.4987, 0.5715], ["Ga", 0.0005, 0.8325, 0.5715], ["Ga", 0.0001, 0.3328, 0.5725], ["N", 0.0, 0.5, 0.5571], ["N", 0.1667, 0.8333, 0.5571], ["N", 0.0, 0.0, 0.5571], ["N", 0.1667, 0.3333, 0.5571], ["N", 0.3333, 0.6667, 0.5571], ["N", 0.3333, 0.1667, 0.5571], ["N", 0.5, 0.5, 0.5571], ["N", 0.6667, 0.8333, 0.5571], ["N", 0.5, 0.0, 0.5571], ["N", 0.6667, 0.3333, 0.5571], ["N", 0.8333, 0.6667, 0.5571], ["N", 0.8333, 0.1667, 0.5571], ["Ga", 0.0, 0.5, 0.5132], ["Ga", 0.1667, 0.8333, 0.5132], ["Ga", 0.0, 0.0, 0.5132], ["Ga", 0.1667, 0.3333, 0.5132], ["Ga", 0.3333, 0.6667, 0.5132], ["Ga", 0.3333, 0.1667, 0.5132], ["Ga", 0.5, 0.5, 0.5132], ["Ga", 0.6667, 0.8333, 0.5132], ["Ga", 0.5, 0.0, 0.5132], ["Ga", 0.6667, 0.3333, 0.5132], ["Ga", 0.8333, 0.6667, 0.5132], ["Ga", 0.8333, 0.1667, 0.5132], ["N", 0.1667, 0.6667, 0.4988], ["N", 0.3333, 1.0, 0.4988], ["N", 0.1667, 0.1667, 0.4988], ["N", 0.3333, 0.5, 0.4988], ["N", 0.5, 0.8333, 0.4988], ["N", 0.5, 0.3333, 0.4988], ["N", 0.6667, 0.6667, 0.4988], ["N", 0.8333, 1.0, 0.4988], ["N", 0.6667, 0.1667, 0.4988], ["N", 0.8333, 0.5, 0.4988], ["N", 0.0, 0.8333, 0.4988], ["N", 1.0, 0.3333, 0.4988], ["Ga", 0.1667, 0.6667, 0.4549], ["Ga", 0.3333, 1.0, 0.4549], ["Ga", 0.1667, 0.1667, 0.4549], ["Ga", 0.3333, 0.5, 0.4549], ["Ga", 0.5, 0.8333, 0.4549], ["Ga", 0.5, 0.3333, 0.4549], ["Ga", 0.6667, 0.6667, 0.4549], ["Ga", 0.8333, 1.0, 0.4549], ["Ga", 0.6667, 0.1667, 0.4549], ["Ga", 0.8333, 0.5, 0.4549], ["Ga", 0.0, 0.8333, 0.4549], ["Ga", 1.0, 0.3333, 0.4549], ["N", 0.0, 0.5, 0.4405], ["N", 0.1667, 0.8333, 0.4405], ["N", 0.0, 0.0, 0.4405], ["N", 0.1667, 0.3333, 0.4405], ["N", 0.3333, 0.6667, 0.4405], ["N", 0.3333, 0.1667, 0.4405], ["N", 0.5, 0.5, 0.4405], ["N", 0.6667, 0.8333, 0.4405], ["N", 0.5, 0.0, 0.4405], ["N", 0.6667, 0.3333, 0.4405], ["N", 0.8333, 0.6667, 0.4405], ["N", 0.8333, 0.1667, 0.4405], ["Ga", 0.0, 0.5, 0.3966], ["Ga", 0.1667, 0.8333, 0.3966], ["Ga", 0.0, 0.0, 0.3966], ["Ga", 0.1667, 0.3333, 0.3966], ["Ga", 0.3333, 0.6667, 0.3966], ["Ga", 0.3333, 0.1667, 0.3966], ["Ga", 0.5, 0.5, 0.3966], ["Ga", 0.6667, 0.8333, 0.3966], ["Ga", 0.5, 0.0, 0.3966], ["Ga", 0.6667, 0.3333, 0.3966], ["Ga", 0.8333, 0.6667, 0.3966], ["Ga", 0.8333, 0.1667, 0.3966], ["N", 0.1667, 0.6667, 0.3822], ["N", 0.3333, 1.0, 0.3822], ["N", 0.1667, 0.1667, 0.3822], ["N", 0.3333, 0.5, 0.3822], ["N", 0.5, 0.8333, 0.3822], ["N", 0.5, 0.3333, 0.3822], ["N", 0.6667, 0.6667, 0.3822], ["N", 0.8333, 1.0, 0.3822], ["N", 0.6667, 0.1667, 0.3822], ["N", 0.8333, 0.5, 0.3822], ["N", 0.0, 0.8333, 0.3822], ["N", 1.0, 0.3333, 0.3822], ["H", 0.3333, 1.0, 0.3593], ["H", 0.1667, 0.1667, 0.3593], ["H", 0.3333, 0.5, 0.3593], ["H", 0.5, 0.8333, 0.3593], ["H", 0.6667, 0.6667, 0.3593], ["H", 0.6667, 0.1667, 0.3593], ["H", 0.8333, 0.5, 0.3593], ["H", 0.0, 0.8333, 0.3593], ["H", 1.0, 0.3333, 0.3593], ["Ga", 0.0084, 0.5072, 0.9986], ["Ga", 0.1692, 0.8412, 0.9986], ["Ga", 0.0036, 0.0078, 0.0006], ["Ga", 0.1721, 0.3388, 0.9987], ["Ga", 0.3413, 0.6734, 0.9988], ["Ga", 0.3388, 0.1714, 0.0002], ["Ga", 0.5076, 0.507, 0.0013], ["Ga", 0.6732, 0.8411, 0.0021], ["Ga", 0.5057, 0.0063, 0.9997], ["Ga", 0.6736, 0.3403, 0.0003], ["Ga", 0.8404, 0.6716, 0.0022], ["Ga", 0.8383, 0.1734, 0.0019], ["N", 0.1742, 0.6761, 0.0131], ["N", 0.3376, 0.0047, 0.0139], ["N", 0.1723, 0.1735, 0.0138], ["N", 0.3373, 0.504, 0.0138], ["N", 0.5035, 0.8392, 0.0145], ["N", 0.5057, 0.3385, 0.0143], ["N", 0.6727, 0.6719, 0.0153], ["N", 0.8386, 0.0075, 0.0155], ["N", 0.6709, 0.1726, 0.0148], ["N", 0.8413, 0.5039, 0.0147], ["N", 0.0048, 0.8417, 0.0149], ["N", 0.0079, 0.3402, 0.0141], ["Ga", 0.1679, 0.6683, 0.0573], ["Ga", 0.3337, 0.0001, 0.0578], ["Ga", 0.1675, 0.1678, 0.058], ["Ga", 0.3333, 0.5004, 0.0579], ["Ga", 0.4997, 0.834, 0.0582], ["Ga", 0.5008, 0.3337, 0.0582], ["Ga", 0.6674, 0.667, 0.0588], ["Ga", 0.8342, 0.0008, 0.0589], ["Ga", 0.667, 0.1673, 0.0584], ["Ga", 0.8348, 0.5001, 0.0583], ["Ga", 0.0014, 0.8348, 0.0584], ["Ga", 0.0017, 0.3348, 0.058], ["N", 0.0, 0.5, 0.0727], ["N", 0.1667, 0.8333, 0.0727], ["N", 0.0, 0.0, 0.0727], ["N", 0.1667, 0.3333, 0.0727], ["N", 0.3333, 0.6667, 0.0727], ["N", 0.3333, 0.1667, 0.0727], ["N", 0.5, 0.5, 0.0727], ["N", 0.6667, 0.8333, 0.0727], ["N", 0.5, 0.0, 0.0727], ["N", 0.6667, 0.3333, 0.0727], ["N", 0.8333, 0.6667, 0.0727], ["N", 0.8333, 0.1667, 0.0727], ["Ga", 0.0, 0.5, 0.1166], ["Ga", 0.1667, 0.8333, 0.1166], ["Ga", 0.0, 0.0, 0.1166], ["Ga", 0.1667, 0.3333, 0.1166], ["Ga", 0.3333, 0.6667, 0.1166], ["Ga", 0.3333, 0.1667, 0.1166], ["Ga", 0.5, 0.5, 0.1166], ["Ga", 0.6667, 0.8333, 0.1166], ["Ga", 0.5, 0.0, 0.1166], ["Ga", 0.6667, 0.3333, 0.1166], ["Ga", 0.8333, 0.6667, 0.1166], ["Ga", 0.8333, 0.1667, 0.1166], ["N", 0.1667, 0.6667, 0.131], ["N", 0.3333, 1.0, 0.131], ["N", 0.1667, 0.1667, 0.131], ["N", 0.3333, 0.5, 0.131], ["N", 0.5, 0.8333, 0.131], ["N", 0.5, 0.3333, 0.131], ["N", 0.6667, 0.6667, 0.131], ["N", 0.8333, 1.0, 0.131], ["N", 0.6667, 0.1667, 0.131], ["N", 0.8333, 0.5, 0.131], ["N", 0.0, 0.8333, 0.131], ["N", 1.0, 0.3333, 0.131], ["Ga", 0.1667, 0.6667, 0.1749], ["Ga", 0.3333, 1.0, 0.1749], ["Ga", 0.1667, 0.1667, 0.1749], ["Ga", 0.3333, 0.5, 0.1749], ["Ga", 0.5, 0.8333, 0.1749], ["Ga", 0.5, 0.3333, 0.1749], ["Ga", 0.6667, 0.6667, 0.1749], ["Ga", 0.8333, 1.0, 0.1749], ["Ga", 0.6667, 0.1667, 0.1749], ["Ga", 0.8333, 0.5, 0.1749], ["Ga", 0.0, 0.8333, 0.1749], ["Ga", 1.0, 0.3333, 0.1749], ["N", 0.0, 0.5, 0.1892], ["N", 0.1667, 0.8333, 0.1892], ["N", 0.0, 0.0, 0.1892], ["N", 0.1667, 0.3333, 0.1892], ["N", 0.3333, 0.6667, 0.1892], ["N", 0.3333, 0.1667, 0.1892], ["N", 0.5, 0.5, 0.1892], ["N", 0.6667, 0.8333, 0.1892], ["N", 0.5, 0.0, 0.1892], ["N", 0.6667, 0.3333, 0.1892], ["N", 0.8333, 0.6667, 0.1892], ["N", 0.8333, 0.1667, 0.1892], ["Ga", 0.0, 0.5, 0.2332], ["Ga", 0.1667, 0.8333, 0.2332], ["Ga", 0.0, 0.0, 0.2332], ["Ga", 0.1667, 0.3333, 0.2332], ["Ga", 0.3333, 0.6667, 0.2332], ["Ga", 0.3333, 0.1667, 0.2332], ["Ga", 0.5, 0.5, 0.2332], ["Ga", 0.6667, 0.8333, 0.2332], ["Ga", 0.5, 0.0, 0.2332], ["Ga", 0.6667, 0.3333, 0.2332], ["Ga", 0.8333, 0.6667, 0.2332], ["Ga", 0.8333, 0.1667, 0.2332], ["N", 0.1667, 0.6667, 0.2475], ["N", 0.3333, 1.0, 0.2475], ["N", 0.1667, 0.1667, 0.2475], ["N", 0.3333, 0.5, 0.2475], ["N", 0.5, 0.8333, 0.2475], ["N", 0.5, 0.3333, 0.2475], ["N", 0.6667, 0.6667, 0.2475], ["N", 0.8333, 1.0, 0.2475], ["N", 0.6667, 0.1667, 0.2475], ["N", 0.8333, 0.5, 0.2475], ["N", 0.0, 0.8333, 0.2475], ["N", 1.0, 0.3333, 0.2475], ["H", 0.3333, 1.0, 0.2704], ["H", 0.1667, 0.1667, 0.2704], ["H", 0.3333, 0.5, 0.2704], ["H", 0.5, 0.8333, 0.2704], ["H", 0.6667, 0.6667, 0.2704], ["H", 0.6667, 0.1667, 0.2704], ["H", 0.8333, 0.5, 0.2704], ["H", 0.0, 0.8333, 0.2704], ["H", 1.0, 0.3333, 0.2704], ["O", 0.085, 0.872, 0.8424], ["Zr", 0.1115, 0.0444, 0.8674], ["Zr", 0.3133, 0.2942, 0.6981], ["Zr", 0.6722, 0.186, 0.9322], ["Zr", 0.7282, 0.1411, 0.7452], ["O", 0.9603, 0.0174, 0.9028], ["O", 0.8422, 0.1849, 0.9603], ["O", 0.7065, 0.5472, 0.726], ["O", 0.5784, 0.4305, 0.7829], ["O", 0.0131, 0.5786, 0.8545], ["O", 0.3207, 0.0944, 0.8536], ["O", 0.0053, 0.6737, 0.7217], ["O", 0.9352, 0.8272, 0.7736], ["O", 0.2618, 0.239, 0.8956], ["O", 0.3461, 0.1857, 0.9583], ["Zr", 0.9972, 0.8298, 0.6907], ["O", 0.85, 0.6541, 0.67], ["O", 0.7155, 0.2017, 0.7869], ["Zr", 0.4301, 0.7733, 0.8675], ["O", 0.3469, 0.6549, 0.7282], ["O", 0.852, 0.5424, 0.7836], ["O", 0.7916, 0.1246, 0.9067], ["O", 0.2184, 0.0264, 0.7795], ["Zr", 0.374, 0.3465, 0.9327], ["Zr", 0.8017, 0.4735, 0.6992], ["O", 0.7117, 0.6549, 0.8164], ["O", 0.8851, 0.1074, 0.7273], ["O", 0.1347, 0.9673, 0.7236], ["O", 0.4138, 0.2071, 0.7277], ["Zr", 0.7734, 0.9852, 0.8735], ["Zr", 0.248, 0.4648, 0.7545], ["O", 0.5001, 0.1287, 0.905], ["O", 0.0597, 0.3591, 0.9014], ["Zn", 0.9019, 0.8165, 0.8192], ["O", 0.0499, 0.5169, 0.9585], ["O", 0.8091, 0.323, 0.7236], ["Zr", 0.3058, 0.9724, 0.8153], ["O", 0.9961, 0.0202, 0.9588], ["Zr", 0.9868, 0.8506, 0.9335], ["O", 0.9581, 0.9663, 0.6682], ["Zr", 0.0974, 0.5562, 0.8085], ["O", 0.3628, 0.6592, 0.9574], ["Zr", 0.0072, 0.2432, 0.8158], ["O", 0.14, 0.442, 0.8413], ["O", 0.2521, 0.6948, 0.8987], ["Zr", 0.2779, 0.4035, 0.8659], ["Zr", 0.4944, 0.2606, 0.8709], ["O", 0.4789, 0.9959, 0.6718], ["Zr", 0.481, 0.6433, 0.6968], ["O", 0.997, 0.498, 0.6735], ["Zr", 0.193, 0.5366, 0.9307], ["O", 0.327, 0.6536, 0.6714], ["O", 0.0661, 0.3869, 0.7816], ["Zr", 0.1217, 0.7574, 0.8767], ["O", 0.4596, 0.4716, 0.6708], ["O", 0.6032, 0.9327, 0.8461], ["O", 0.3032, 0.8327, 0.8493], ["O", 0.6751, 0.9558, 0.7716], ["Zn", 0.9822, 0.3039, 0.6945], ["O", 0.5143, 0.0351, 0.9586], ["O", 0.903, 0.3794, 0.8206], ["O", 0.1835, 0.2312, 0.7391], ["Zr", 0.7417, 0.6341, 0.7652], ["Zr", 0.176, 0.6446, 0.7021], ["O", 0.1767, 0.3355, 0.9545], ["Zr", 0.904, 0.3706, 0.868], ["O", 0.431, 0.9176, 0.7935], ["O", 0.8311, 0.1397, 0.6718], ["O", 0.5317, 0.0305, 0.733], ["O", 0.4162, 0.6134, 0.8455], ["Zr", 0.7803, 0.9495, 0.6928], ["O", 0.1517, 0.9346, 0.9022], ["Zr", 0.1104, 0.8177, 0.7568], ["O", 0.1409, 0.2145, 0.8437], ["Zr", 0.7086, 0.3632, 0.8044], ["O", 0.8994, 0.9456, 0.8486], ["O", 0.1556, 0.301, 0.6741], ["O", 0.3226, 0.1431, 0.6721], ["O", 0.8638, 0.1759, 0.8511], ["Zr", 0.7611, 0.5267, 0.9266], ["Zn", 0.3416, 0.0195, 0.9373], ["O", 0.1627, 0.8762, 0.9577], ["O", 0.6726, 0.8416, 0.9615], ["O", 0.3242, 0.3808, 0.7887], ["Zr", 0.007, 0.039, 0.7488], ["O", 0.293, 0.6225, 0.7855], ["Zr", 0.3759, 0.021, 0.7039], ["O", 0.4428, 0.3962, 0.848], ["O", 0.5563, 0.668, 0.772], ["O", 0.6807, 0.3269, 0.8504], ["O", 0.5522, 0.3993, 0.908], ["O", 0.1082, 0.4563, 0.7217], ["Zr", 0.4772, 0.8195, 0.7587], ["O", 0.7954, 0.3762, 0.905], ["O", 0.3633, 0.5159, 0.9075], ["O", 0.6436, 0.7851, 0.6665], ["Zr", 0.9787, 0.1755, 0.9314], ["O", 0.8666, 0.8622, 0.7204], ["O", 0.1474, 0.7568, 0.7959], ["Zr", 0.3782, 0.2419, 0.7707], ["O", 0.5181, 0.5137, 0.9591], ["O", 0.173, 0.8258, 0.6731], ["Zn", 0.6276, 0.0185, 0.808], ["O", 0.5862, 0.8322, 0.8983], ["O", 0.6669, 0.3489, 0.6704], ["Zr", 0.5039, 0.5531, 0.8099], ["O", 0.6024, 0.8318, 0.7188], ["O", 0.4682, 0.1828, 0.8031], ["O", 0.2761, 0.8323, 0.7307], ["O", 0.4033, 0.4661, 0.7253], ["O", 0.6932, 0.3543, 0.9584], ["O", 0.9563, 0.6716, 0.9074], ["Zr", 0.5667, 0.6997, 0.9331], ["O", 0.9738, 0.0908, 0.7888], ["O", 0.7357, 0.6963, 0.9169], ["O", 0.8689, 0.6733, 0.9615]]}, "structure_after_r2scan": {"lattice_angstrom": [[9.567, 5.524, 0.0], [-9.567, 5.524, 0.0], [0.0, 0.0, 44.553]], "sites_fractional": [["Ga", 0.9954, 0.495, 0.6313], ["Ga", 0.1681, 0.8288, 0.6301], ["Ga", 0.9935, 0.9947, 0.6273], ["Ga", 0.1622, 0.3254, 0.6322], ["Ga", 0.3298, 0.6603, 0.6292], ["Ga", 0.3291, 0.1574, 0.6302], ["Ga", 0.493, 0.4891, 0.6299], ["Ga", 0.6594, 0.8204, 0.626], ["Ga", 0.4959, 0.9957, 0.6312], ["Ga", 0.6624, 0.3284, 0.63], ["Ga", 0.8297, 0.6575, 0.6286], ["Ga", 0.8274, 0.159, 0.6304], ["N", 0.163, 0.6607, 0.616], ["N", 0.3301, 0.9941, 0.6151], ["N", 0.1634, 0.1613, 0.6158], ["N", 0.3272, 0.4926, 0.6156], ["N", 0.4947, 0.8287, 0.6152], ["N", 0.494, 0.3246, 0.6154], ["N", 0.6618, 0.6535, 0.6144], ["N", 0.8259, 0.9928, 0.6142], ["N", 0.6628, 0.1613, 0.6161], ["N", 0.8315, 0.493, 0.6148], ["N", 0.9993, 0.8278, 0.6155], ["N", 0.9967, 0.3278, 0.617], ["Ga", 0.1658, 0.6658, 0.5719], ["Ga", 0.3331, 0.9996, 0.5717], ["Ga", 0.1672, 0.1671, 0.5718], ["Ga", 0.3322, 0.4987, 0.5719], ["Ga", 0.4986, 0.8334, 0.5714], ["Ga", 0.4994, 0.3323, 0.5718], ["Ga", 0.6661, 0.664, 0.5709], ["Ga", 0.8325, 1.0, 0.5709], ["Ga", 0.6661, 0.166, 0.5721], ["Ga", 0.8334, 0.4988, 0.5715], ["Ga", 0.0005, 0.8325, 0.5716], ["Ga", 0.0001, 0.333, 0.5726], ["N", 0.0, 0.5, 0.5571], ["N", 0.1667, 0.8333, 0.5571], ["N", 0.0, 0.0, 0.5571], ["N", 0.1667, 0.3333, 0.5571], ["N", 0.3333, 0.6667, 0.5571], ["N", 0.3333, 0.1667, 0.5571], ["N", 0.5, 0.5, 0.5571], ["N", 0.6667, 0.8333, 0.5571], ["N", 0.5, 0.0, 0.5571], ["N", 0.6667, 0.3333, 0.5571], ["N", 0.8333, 0.6667, 0.5571], ["N", 0.8333, 0.1667, 0.5571], ["Ga", 0.0, 0.5, 0.5132], ["Ga", 0.1667, 0.8333, 0.5132], ["Ga", 0.0, 0.0, 0.5132], ["Ga", 0.1667, 0.3333, 0.5132], ["Ga", 0.3333, 0.6667, 0.5132], ["Ga", 0.3333, 0.1667, 0.5132], ["Ga", 0.5, 0.5, 0.5132], ["Ga", 0.6667, 0.8333, 0.5132], ["Ga", 0.5, 0.0, 0.5132], ["Ga", 0.6667, 0.3333, 0.5132], ["Ga", 0.8333, 0.6667, 0.5132], ["Ga", 0.8333, 0.1667, 0.5132], ["N", 0.1667, 0.6667, 0.4988], ["N", 0.3333, 1.0, 0.4988], ["N", 0.1667, 0.1667, 0.4988], ["N", 0.3333, 0.5, 0.4988], ["N", 0.5, 0.8333, 0.4988], ["N", 0.5, 0.3333, 0.4988], ["N", 0.6667, 0.6667, 0.4988], ["N", 0.8333, 1.0, 0.4988], ["N", 0.6667, 0.1667, 0.4988], ["N", 0.8333, 0.5, 0.4988], ["N", 0.0, 0.8333, 0.4988], ["N", 1.0, 0.3333, 0.4988], ["Ga", 0.1667, 0.6667, 0.4549], ["Ga", 0.3333, 1.0, 0.4549], ["Ga", 0.1667, 0.1667, 0.4549], ["Ga", 0.3333, 0.5, 0.4549], ["Ga", 0.5, 0.8333, 0.4549], ["Ga", 0.5, 0.3333, 0.4549], ["Ga", 0.6667, 0.6667, 0.4549], ["Ga", 0.8333, 1.0, 0.4549], ["Ga", 0.6667, 0.1667, 0.4549], ["Ga", 0.8333, 0.5, 0.4549], ["Ga", 0.0, 0.8333, 0.4549], ["Ga", 1.0, 0.3333, 0.4549], ["N", 0.0, 0.5, 0.4405], ["N", 0.1667, 0.8333, 0.4405], ["N", 0.0, 0.0, 0.4405], ["N", 0.1667, 0.3333, 0.4405], ["N", 0.3333, 0.6667, 0.4405], ["N", 0.3333, 0.1667, 0.4405], ["N", 0.5, 0.5, 0.4405], ["N", 0.6667, 0.8333, 0.4405], ["N", 0.5, 0.0, 0.4405], ["N", 0.6667, 0.3333, 0.4405], ["N", 0.8333, 0.6667, 0.4405], ["N", 0.8333, 0.1667, 0.4405], ["Ga", 0.0, 0.5, 0.3966], ["Ga", 0.1667, 0.8333, 0.3966], ["Ga", 0.0, 0.0, 0.3966], ["Ga", 0.1667, 0.3333, 0.3966], ["Ga", 0.3333, 0.6667, 0.3966], ["Ga", 0.3333, 0.1667, 0.3966], ["Ga", 0.5, 0.5, 0.3966], ["Ga", 0.6667, 0.8333, 0.3966], ["Ga", 0.5, 0.0, 0.3966], ["Ga", 0.6667, 0.3333, 0.3966], ["Ga", 0.8333, 0.6667, 0.3966], ["Ga", 0.8333, 0.1667, 0.3966], ["N", 0.1667, 0.6667, 0.3822], ["N", 0.3333, 1.0, 0.3822], ["N", 0.1667, 0.1667, 0.3822], ["N", 0.3333, 0.5, 0.3822], ["N", 0.5, 0.8333, 0.3822], ["N", 0.5, 0.3333, 0.3822], ["N", 0.6667, 0.6667, 0.3822], ["N", 0.8333, 1.0, 0.3822], ["N", 0.6667, 0.1667, 0.3822], ["N", 0.8333, 0.5, 0.3822], ["N", 0.0, 0.8333, 0.3822], ["N", 1.0, 0.3333, 0.3822], ["H", 0.3333, 1.0, 0.3593], ["H", 0.1667, 0.1667, 0.3593], ["H", 0.3333, 0.5, 0.3593], ["H", 0.5, 0.8333, 0.3593], ["H", 0.6667, 0.6667, 0.3593], ["H", 0.6667, 0.1667, 0.3593], ["H", 0.8333, 0.5, 0.3593], ["H", 0.0, 0.8333, 0.3593], ["H", 1.0, 0.3333, 0.3593], ["Ga", 0.007, 0.5081, 0.9986], ["Ga", 0.1691, 0.8423, 0.9992], ["Ga", 0.0027, 0.0096, 0.001], ["Ga", 0.1704, 0.3395, 0.9988], ["Ga", 0.3399, 0.674, 0.999], ["Ga", 0.3374, 0.1721, 0.0], ["Ga", 0.5055, 0.5073, 0.0011], ["Ga", 0.672, 0.8413, 0.0015], ["Ga", 0.505, 0.0078, 0.9994], ["Ga", 0.6725, 0.3418, 0.9999], ["Ga", 0.8384, 0.6731, 0.0015], ["Ga", 0.8369, 0.1743, 0.0016], ["N", 0.1732, 0.6765, 0.0133], ["N", 0.3373, 0.0061, 0.014], ["N", 0.1719, 0.1749, 0.0141], ["N", 0.336, 0.5047, 0.0139], ["N", 0.503, 0.8405, 0.0142], ["N", 0.5046, 0.3392, 0.0142], ["N", 0.6711, 0.6724, 0.0151], ["N", 0.837, 0.0081, 0.0154], ["N", 0.6703, 0.1743, 0.0146], ["N", 0.8404, 0.5061, 0.0143], ["N", 0.0037, 0.8424, 0.0148], ["N", 0.0065, 0.3412, 0.0141], ["Ga", 0.1677, 0.6682, 0.0574], ["Ga", 0.3338, 0.0005, 0.0579], ["Ga", 0.1675, 0.1682, 0.0581], ["Ga", 0.3331, 0.5003, 0.0579], ["Ga", 0.4997, 0.8342, 0.058], ["Ga", 0.5007, 0.3339, 0.0581], ["Ga", 0.6673, 0.6672, 0.0586], ["Ga", 0.8338, 0.001, 0.0588], ["Ga", 0.6667, 0.1674, 0.0583], ["Ga", 0.8346, 0.5004, 0.0581], ["Ga", 0.0009, 0.8346, 0.0583], ["Ga", 0.0015, 0.3349, 0.058], ["N", 0.0, 0.5, 0.0727], ["N", 0.1667, 0.8333, 0.0727], ["N", 0.0, 0.0, 0.0727], ["N", 0.1667, 0.3333, 0.0727], ["N", 0.3333, 0.6667, 0.0727], ["N", 0.3333, 0.1667, 0.0727], ["N", 0.5, 0.5, 0.0727], ["N", 0.6667, 0.8333, 0.0727], ["N", 0.5, 0.0, 0.0727], ["N", 0.6667, 0.3333, 0.0727], ["N", 0.8333, 0.6667, 0.0727], ["N", 0.8333, 0.1667, 0.0727], ["Ga", 0.0, 0.5, 0.1166], ["Ga", 0.1667, 0.8333, 0.1166], ["Ga", 0.0, 0.0, 0.1166], ["Ga", 0.1667, 0.3333, 0.1166], ["Ga", 0.3333, 0.6667, 0.1166], ["Ga", 0.3333, 0.1667, 0.1166], ["Ga", 0.5, 0.5, 0.1166], ["Ga", 0.6667, 0.8333, 0.1166], ["Ga", 0.5, 0.0, 0.1166], ["Ga", 0.6667, 0.3333, 0.1166], ["Ga", 0.8333, 0.6667, 0.1166], ["Ga", 0.8333, 0.1667, 0.1166], ["N", 0.1667, 0.6667, 0.131], ["N", 0.3333, 1.0, 0.131], ["N", 0.1667, 0.1667, 0.131], ["N", 0.3333, 0.5, 0.131], ["N", 0.5, 0.8333, 0.131], ["N", 0.5, 0.3333, 0.131], ["N", 0.6667, 0.6667, 0.131], ["N", 0.8333, 1.0, 0.131], ["N", 0.6667, 0.1667, 0.131], ["N", 0.8333, 0.5, 0.131], ["N", 0.0, 0.8333, 0.131], ["N", 1.0, 0.3333, 0.131], ["Ga", 0.1667, 0.6667, 0.1749], ["Ga", 0.3333, 1.0, 0.1749], ["Ga", 0.1667, 0.1667, 0.1749], ["Ga", 0.3333, 0.5, 0.1749], ["Ga", 0.5, 0.8333, 0.1749], ["Ga", 0.5, 0.3333, 0.1749], ["Ga", 0.6667, 0.6667, 0.1749], ["Ga", 0.8333, 1.0, 0.1749], ["Ga", 0.6667, 0.1667, 0.1749], ["Ga", 0.8333, 0.5, 0.1749], ["Ga", 0.0, 0.8333, 0.1749], ["Ga", 1.0, 0.3333, 0.1749], ["N", 0.0, 0.5, 0.1892], ["N", 0.1667, 0.8333, 0.1892], ["N", 0.0, 0.0, 0.1892], ["N", 0.1667, 0.3333, 0.1892], ["N", 0.3333, 0.6667, 0.1892], ["N", 0.3333, 0.1667, 0.1892], ["N", 0.5, 0.5, 0.1892], ["N", 0.6667, 0.8333, 0.1892], ["N", 0.5, 0.0, 0.1892], ["N", 0.6667, 0.3333, 0.1892], ["N", 0.8333, 0.6667, 0.1892], ["N", 0.8333, 0.1667, 0.1892], ["Ga", 0.0, 0.5, 0.2332], ["Ga", 0.1667, 0.8333, 0.2332], ["Ga", 0.0, 0.0, 0.2332], ["Ga", 0.1667, 0.3333, 0.2332], ["Ga", 0.3333, 0.6667, 0.2332], ["Ga", 0.3333, 0.1667, 0.2332], ["Ga", 0.5, 0.5, 0.2332], ["Ga", 0.6667, 0.8333, 0.2332], ["Ga", 0.5, 0.0, 0.2332], ["Ga", 0.6667, 0.3333, 0.2332], ["Ga", 0.8333, 0.6667, 0.2332], ["Ga", 0.8333, 0.1667, 0.2332], ["N", 0.1667, 0.6667, 0.2475], ["N", 0.3333, 1.0, 0.2475], ["N", 0.1667, 0.1667, 0.2475], ["N", 0.3333, 0.5, 0.2475], ["N", 0.5, 0.8333, 0.2475], ["N", 0.5, 0.3333, 0.2475], ["N", 0.6667, 0.6667, 0.2475], ["N", 0.8333, 1.0, 0.2475], ["N", 0.6667, 0.1667, 0.2475], ["N", 0.8333, 0.5, 0.2475], ["N", 0.0, 0.8333, 0.2475], ["N", 1.0, 0.3333, 0.2475], ["H", 0.3333, 1.0, 0.2704], ["H", 0.1667, 0.1667, 0.2704], ["H", 0.3333, 0.5, 0.2704], ["H", 0.5, 0.8333, 0.2704], ["H", 0.6667, 0.6667, 0.2704], ["H", 0.6667, 0.1667, 0.2704], ["H", 0.8333, 0.5, 0.2704], ["H", 0.0, 0.8333, 0.2704], ["H", 1.0, 0.3333, 0.2704], ["O", 0.0784, 0.8731, 0.8432], ["Zr", 0.1069, 0.0478, 0.8679], ["Zr", 0.311, 0.2942, 0.6982], ["Zr", 0.6712, 0.1912, 0.932], ["Zr", 0.7249, 0.1393, 0.7451], ["O", 0.9544, 0.0163, 0.9034], ["O", 0.8403, 0.1877, 0.9601], ["O", 0.7052, 0.5506, 0.7257], ["O", 0.5739, 0.4312, 0.783], ["O", 0.0096, 0.5791, 0.8552], ["O", 0.3134, 0.0976, 0.8535], ["O", 0.0036, 0.672, 0.7215], ["O", 0.9305, 0.827, 0.7736], ["O", 0.2462, 0.2384, 0.8966], ["O", 0.3413, 0.1855, 0.9582], ["Zr", 0.9957, 0.8288, 0.691], ["O", 0.8506, 0.6542, 0.6698], ["O", 0.711, 0.2024, 0.7864], ["Zr", 0.4253, 0.7768, 0.8673], ["O", 0.345, 0.6551, 0.7281], ["O", 0.8466, 0.5431, 0.7827], ["O", 0.7912, 0.1304, 0.9065], ["O", 0.213, 0.0266, 0.7794], ["Zr", 0.3672, 0.3459, 0.9328], ["Zr", 0.8014, 0.4745, 0.6996], ["O", 0.7083, 0.6552, 0.8164], ["O", 0.8839, 0.107, 0.7273], ["O", 0.1336, 0.9655, 0.7235], ["O", 0.4096, 0.2056, 0.7278], ["Zr", 0.768, 0.987, 0.8738], ["Zr", 0.2454, 0.4659, 0.7549], ["O", 0.4996, 0.1269, 0.904], ["O", 0.0567, 0.3625, 0.9015], ["Zn", 0.8961, 0.8188, 0.8196], ["O", 0.0435, 0.521, 0.9582], ["O", 0.8076, 0.3209, 0.723], ["Zr", 0.3005, 0.9737, 0.8154], ["O", 0.9972, 0.0252, 0.9594], ["Zr", 0.9959, 0.86, 0.9347], ["O", 0.9558, 0.9636, 0.668], ["Zr", 0.0946, 0.5582, 0.8088], ["O", 0.3566, 0.661, 0.9576], ["Zr", 0.0019, 0.2442, 0.8158], ["O", 0.1346, 0.4429, 0.8413], ["O", 0.2461, 0.6964, 0.8988], ["Zr", 0.2696, 0.4045, 0.8663], ["Zr", 0.4906, 0.2604, 0.8705], ["O", 0.4744, 0.9957, 0.6717], ["Zr", 0.4801, 0.6428, 0.6972], ["O", 0.9972, 0.4994, 0.6734], ["Zr", 0.1869, 0.5384, 0.9306], ["O", 0.3253, 0.6528, 0.6713], ["O", 0.0625, 0.3884, 0.7818], ["Zr", 0.1155, 0.7596, 0.8769], ["O", 0.4577, 0.4711, 0.6708], ["O", 0.5991, 0.9337, 0.846], ["O", 0.2986, 0.8373, 0.8496], ["O", 0.671, 0.9556, 0.7716], ["Zn", 0.9786, 0.2998, 0.6952], ["O", 0.5134, 0.0391, 0.9585], ["O", 0.8987, 0.3822, 0.8203], ["O", 0.1819, 0.2304, 0.7396], ["Zr", 0.7362, 0.6341, 0.7654], ["Zr", 0.1747, 0.6433, 0.7022], ["O", 0.1713, 0.3378, 0.955], ["Zr", 0.8967, 0.3711, 0.8679], ["O", 0.4256, 0.9187, 0.7934], ["O", 0.8279, 0.1366, 0.6717], ["O", 0.529, 0.0302, 0.7327], ["O", 0.4093, 0.6144, 0.8456], ["Zr", 0.779, 0.9482, 0.693], ["O", 0.1562, 0.9409, 0.9027], ["Zr", 0.1067, 0.8162, 0.7571], ["O", 0.1366, 0.2161, 0.8436], ["Zr", 0.7049, 0.3636, 0.8041], ["O", 0.8951, 0.9498, 0.8488], ["O", 0.1542, 0.3001, 0.6739], ["O", 0.3203, 0.1439, 0.6721], ["O", 0.857, 0.1773, 0.8507], ["Zr", 0.7526, 0.5311, 0.9259], ["Zn", 0.3428, 0.0232, 0.9362], ["O", 0.1637, 0.8774, 0.9583], ["O", 0.6721, 0.8392, 0.961], ["O", 0.3205, 0.3822, 0.7891], ["Zr", 0.0059, 0.0388, 0.7493], ["O", 0.2853, 0.6252, 0.7849], ["Zr", 0.3718, 0.0196, 0.7042], ["O", 0.4361, 0.3966, 0.849], ["O", 0.5474, 0.6665, 0.7728], ["O", 0.6767, 0.3272, 0.8501], ["O", 0.5403, 0.3889, 0.9082], ["O", 0.1071, 0.4543, 0.7214], ["Zr", 0.4724, 0.8187, 0.759], ["O", 0.7908, 0.3814, 0.9048], ["O", 0.3565, 0.5158, 0.908], ["O", 0.6421, 0.7848, 0.6666], ["Zr", 0.9774, 0.1781, 0.9313], ["O", 0.8668, 0.8631, 0.7202], ["O", 0.1416, 0.7584, 0.7966], ["Zr", 0.3732, 0.2428, 0.7708], ["O", 0.5106, 0.5127, 0.9591], ["O", 0.1722, 0.8264, 0.6731], ["Zn", 0.6217, 0.0192, 0.8079], ["O", 0.5792, 0.8364, 0.8985], ["O", 0.6702, 0.3517, 0.6702], ["Zr", 0.5006, 0.5521, 0.8111], ["O", 0.6014, 0.8307, 0.7191], ["O", 0.4625, 0.1834, 0.8035], ["O", 0.2732, 0.8308, 0.7315], ["O", 0.3999, 0.4653, 0.7256], ["O", 0.6893, 0.3573, 0.9582], ["O", 0.9475, 0.6838, 0.9069], ["Zr", 0.5552, 0.6996, 0.9328], ["O", 0.9704, 0.0924, 0.7888], ["O", 0.703, 0.6748, 0.9134], ["O", 0.8591, 0.6816, 0.9604]]}, "definitions": "The barrier for holes is the channel's valence edge less the insulator's, and that for electrons is the insulator's conduction edge less the channel's. By our own rule, the glass's valence edge passes over one filled level for every 20 anions, which in oxides usually puts it 0.2 to 0.7 eV under the highest, and with nitrogen can put it further. Its conduction edge passes over up to as many empty levels that are spread over fewer than ten atoms.", "run_times": ["r²SCAN and HSE06 on the channel's crystal (4 atoms): 11 s on 16 vCPUs (Intel Xeon).", "melt, quench and vibrations of the glass with PET-MAD, 6 runs (104 atoms): 1,054 to 2,416 s each on 4 vCPUs (AMD EPYC, Intel Xeon).", "r²SCAN relaxation of the glass in the DFT code, 6 runs (104 atoms): 164 to 324 s each on 16 vCPUs (AMD EPYC, Intel Xeon).", "levels of the glass in the DFT code, once with HSE06 and twice with dielectric-dependent PBE0, 6 runs (104 atoms): 260 to 695 s each on 16 vCPUs (AMD EPYC, Intel Xeon).", "melt and quench of the insulator on the channel with PET-MAD, 10 runs (284 atoms): 1,395 to 2,410 s each on 16 vCPUs (AMD EPYC).", "r²SCAN relaxation of the stack in the DFT code, 10 runs (374 atoms): 320 to 895 s each on 16 vCPUs (AMD EPYC, Intel Xeon)."]}